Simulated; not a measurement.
{"formula": "TlNiCo3O8", "space_group": "C2/m", "property": "a calculation that gave no result", "of": {"calculation": "magnetocrystalline anisotropy", "settings": {"functional": "r2SCAN", "self-consistent": false}}, "method": {"name": "magnetocrystalline anisotropy, for the crystal as relaxed in r²SCAN+U (U = 2.4 eV on Ni and 2.3 eV on Co)", "program": "dft"}, "notes": ["The remaining notes are on the crystal's structure and ground state.", "In our tests on oxides, the gap in r²SCAN with a U missed measured ones by 0.5 eV on average, and was about as often too wide as too narrow.", "r²SCAN+U can choose the wrong magnetic order, or give one to a crystal that really has none.", "With a U, an order of the d orbitals can distort a crystal far more than it really does."], "structure": {"cell": {"a": 9.811, "b": 5.621, "c": 6.526, "beta": 122.82}, "sites": [["Tl", "2a", 0, 0, 0], ["Ni", "2d", 0, 0.5, 0.5], ["Co", "2c", 0, 0, 0.5], ["Co", "4f", 0.25, 0.25, 0.5], ["O", "4i", 0.2244, 0, 0.6713], ["O", "4i", 0.2463, 0, 0.3027], ["O", "8j", 0.0214, 0.2492, 0.3244]], "relaxed_in": "r²SCAN+U (U = 2.4 eV on Ni and 2.3 eV on Co)", "starting_structure": "a calculated one, made by putting other elements into a structure from the Materials Project or the Crystallography Open Database and relaxing it with the learned potential PET-OMat"}, "ground_state": {"method": "r²SCAN+U", "program": "dft", "energy_above_hull_meV_per_atom": 87, "magnetic_order": "antiferromagnetic"}, "notes_on_the_results": {"notes": ["The anisotropy is not settled, since r²SCAN loses the gap that the crystal has in its ground state; and since the spins' response to spin–orbit coupling could not be solved in second variation. The finest k-mesh has 144 points, with a smearing of 0.1 eV.", "The remaining notes are on the crystal's structure and ground state.", "The crystal's relaxation began in space group R-3m with 13 atoms in the primitive cell, and didn't keep that symmetry."]}, "run_times": {"this_calculation": ["r²SCAN single point with force-theorem magnetic anisotropy, stopped by an error (26 atoms, 50 k-points, spin-polarised): 2.0 min on 16 vCPUs (Intel Xeon).", "r²SCAN single point, 2 runs (26 atoms, spin-polarised): 56 s (50 k-points) and 3.7 min (144 k-points) on 16 vCPUs (Intel Xeon).", "pymatgen, Ewald sums of magnetic dipoles: 1 s on 4 vCPUs (AMD EPYC).", "Together these used 1.8 vCPU-hours."]}}